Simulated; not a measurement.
{"formula": "Sr2SiTe2Se2", "space_group": "P2_1/m", "property": "band gap under pressure", "method": {"name": "r²SCAN+rVV10, from cells of slightly less and more volume with the shape and atoms relaxed, at 0 K", "program": "dft", "known_error": "In our tests of r²SCAN on nine mostly stiff crystals without moments, the gap's dE/d ln V was on average 1.0 eV from the measured one and its dE/dP 7 meV per GPa, though a soft crystal's error per GPa can be many times that."}, "notes": ["The slopes leave out spin–orbit coupling, which can change them.", "The remaining notes are on the crystal's structure and ground state.", "The gap in r²SCAN+rVV10 is typically 20 to 30% too narrow, by our tests."], "values": {"gap_slope_with_pressure_meV_per_GPa": -99.9, "gap_slope_with_log_volume_eV": 3.41, "least_direct_gap_slope_with_log_volume_eV": 1.43, "hydrostatic_bulk_modulus_GPa": 34.1}, "structure": {"cell": {"a": 7.269, "b": 7.02, "c": 8.689, "beta": 107.37}, "sites": [["Sr", "2e", 0.2194, 0.25, 0.0527], ["Sr", "2e", 0.2267, 0.25, 0.5581], ["Si", "2e", 0.7797, 0.25, 0.6942], ["Te", "2e", 0.6016, 0.25, 0.9002], ["Te", "2e", 0.6013, 0.25, 0.4008], ["Se", "4f", 0.0119, 0.4998, 0.2525]], "relaxed_in": "r²SCAN+rVV10", "starting_structure": "a calculated one, made by putting other elements into a structure from the Materials Project or the Crystallography Open Database and relaxing it with the learned potential PET-OMat"}, "ground_state": {"method": "r²SCAN+rVV10", "program": "dft", "energy_above_hull_meV_per_atom": 0, "band_gap_eV": 1.31, "band_gap_with_spin_orbit_eV": 1.22, "magnetic_order": "none"}, "notes_on_the_results": {"notes": ["With 2% less and more volume (steps of 0.02 in ln V), and the shape and atoms relaxed, the pressure changes by +0.72 and −0.65 GPa, which is a bulk modulus of 34.1 GPa. Each 1% of volume changes a by 0.33%, b by 0.32% and c by 0.35%, and the angles too.", "The r²SCAN+rVV10 gap changes by −71 meV when squeezed and by +65 meV when stretched, so dE/d ln V is 3.41 eV and dE/dP is −99.9 meV per GPa.", "The least direct gap changes by −30 meV when squeezed and by +27 meV when stretched, so its dE/d ln V is 1.43 eV and its dE/dP is −42.0 meV per GPa."]}, "run_times": {"this_property": ["r²SCAN+rVV10 relaxation in a fixed cell, 9 runs (14 atoms, 96 k-points): from 18 s (3 steps) to 40 s (6 steps) on 16 vCPUs (AMD EPYC), summing to 4.0 min.", "r²SCAN+rVV10 single point with band energies, 3 runs (14 atoms, 24 k-points, bands at 38 k-points): 10 to 14 s each on 16 vCPUs (AMD EPYC), summing to 35 s.", "Together these used 74 vCPU-minutes."]}}